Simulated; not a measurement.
{"formula": "MgFeInO4", "space_group": "Imma", "property": "magnetic ordering temperature, exchange couplings and magnons", "method": {"name": "r²SCAN+U (U = 2.5 eV on Fe) fit to collinear orders' energies, with a classical Monte Carlo", "program": "The DFT code and UppASD 6.0.2", "known_error": "On oxides and fluorides with a U it was mostly too low, and came within a quarter of the measured ordering temperature for 7 of 9 in our first test but only 1 of 11 in a second, where it gave 0.1 to 2 times the measured one, and it was far too high for a ferromagnetic iodide."}, "notes": ["The couplings are from the energies of collinear orders, with the relaxed crystal held. 15 runs were made, in cells of up to 28 atoms. The k-meshes have 30 to 64 points.", "The Curie–Weiss temperature is much rougher than an ordering temperature, and can have the wrong sign where couplings compete.", "A coupling's neighbours are the number of such pairs that an atom of its first site has, on average.", "With the same couplings, quantum spins S would have mean-field and Curie–Weiss temperatures (S + 1)/S times as large as these classical ones.", "With a U the couplings and magnons may still be too strong. Classical spins order too low, which can hide that in the temperature.", "The remaining notes are on the crystal's structure and ground state.", "In our tests on oxides, the gap in r²SCAN with a U missed measured ones by 0.5 eV on average, and was about as often too wide as too narrow.", "r²SCAN+U can choose the wrong magnetic order, or give one to a crystal that really has none."], "caution": "Some of these results are doubtful; see the notes after them.", "values": {"neel_temperature_K": 23, "mean_field_temperature_K": 42, "curie_weiss_temperature_K": -112, "model_keeps_the_order": true, "magnon_bandwidth_meV": 7.5, "fastest_magnon_speed_km_per_s": 3.5, "mean_spins_with_what_they_induce_μB": {"Fe": 5.0}, "chief_couplings": [{"pair": "Fe–Fe", "distance_Å": 3.68, "neighbours": 2, "spins": "opposed", "J_meV": -3.03}, {"pair": "Fe–Fe", "distance_Å": 3.81, "neighbours": 2, "spins": "parallel", "J_meV": -1.35}, {"pair": "Fe–Fe", "distance_Å": 6.07, "neighbours": 2, "spins": "parallel", "J_meV": -1.75}, {"pair": "Fe–Fe", "distance_Å": 6.11, "neighbours": 8, "spins": "opposed", "J_meV": -1.73}, {"pair": "Fe–Fe", "distance_Å": 6.19, "neighbours": 2, "spins": "parallel", "J_meV": -1.46}, {"pair": "Fe–Fe", "distance_Å": 7.09, "neighbours": 2, "spins": "parallel", "J_meV": 0.02}]}, "structure": {"cell": {"a": 6.074, "b": 6.185, "c": 8.61}, "sites": [["Mg", "4c", 0.25, 0.25, 0.25], ["Fe", "4e", 0, 0.25, 0.6294], ["In", "4a", 0, 0, 0], ["O", "8h", 0, 0.0105, 0.2498], ["O", "8i", 0.2479, 0.25, 0.0069]], "relaxed_in": "r²SCAN+U (U = 2.5 eV on Fe)", "starting_structure": "a calculated one from the Alexandria database"}, "ground_state": {"method": "r²SCAN+U", "program": "dft", "energy_above_hull_meV_per_atom": 54, "magnetic_order": "antiferromagnetic"}, "notes_on_the_results": {"notes": ["They are fitted to E = −Σ J e·e over pairs of unit vectors, so a positive J favours parallel spins. There are 7 couplings, out to 7.2 Å, which take in those of longer bonds. Of the couplings, 1 is too small to tell from none, and taken as none. The fit has no separate term for 2 bonds within that reach, the shortest at 7.17 Å, so their couplings are either missing or taken in by others. The fit misses the energies by 0.02 meV per spin, where those energies span 20 meV per spin.", "All of one atom's couplings add up to: Fe +10.8 meV. In such a sum each counts as positive where it favours this order. In the model, parallel spins lie 20 meV per spin above this order, with the structure held.", "This order isn't quite stable in the model, but cooling it in UppASD finds nothing that is lower by a thousandth of its energy.", "In one direction its order has next to no stiffness, since its layers or chains are hardly coupled or since couplings cancel, and a lone layer or chain of such spins never quite orders. So the Monte Carlo's figure is only an estimate: the temperature at which the order spreads across the finite sample that was simulated, or across one of its layers. Whether and where the real crystal orders would depend on its anisotropy and on quantum fluctuations, which are left out. Couplings that oppose this order cancel 46% of those that favour it. The Monte Carlo's figure is sensitive to errors in that share.", "The magnons are from linear spin-wave theory without anisotropy. The long waves' speed in the slowest direction couldn't be settled."]}, "run_times": {"this_property": ["r²SCAN+U single point, 6 runs (spin-polarised): from 14 s (14 atoms, 4×4×4 k-mesh) to 38 s (28 atoms, 36 k-points) on 4 vCPUs (AMD EPYC), summing to 2.3 min.", "r²SCAN+U single point, 9 runs (28 atoms, spin-polarised): from 8 s to 15 s (both of those: 30 k-points) on 16 vCPUs (AMD EPYC), summing to 92 s.", "UppASD, classical Heisenberg Monte Carlo temperature scan with the model's ground state and spin waves (4 spins and 36 couplings per cell, supercells of some thousands of spins): 66 s on 16 vCPUs (AMD EPYC).", "Together these used 51 vCPU-minutes."]}}